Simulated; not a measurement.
{"formula": "Mg6CdZnO8", "space_group": "P4/mmm", "property": "dielectric response", "method": {"name": "r²SCAN perturbation theory, at 0 K", "program": "dft", "known_error": "In our tests against measurements, in r²SCAN, electronic permittivities of main-group and closed-shell compounds were typically 4% too high (65 crystals), and static ones under 20 were 4% off (85, mostly measured at room temperature)."}, "notes": ["The indices and the reflectance, at normal incidence, hold well below the gap and above the vibrations, and the polarisability is by Clausius and Mossotti's relation. A single permittivity is a mean over directions, and the single index and the reflectance follow from the mean electronic permittivity. The principal indices are listed lowest first, and the birefringence is their spread.", "Tensors have x along a and y in the plane of a and b, and a Born tensor is that of the atom at its site's listed position, with a row for each direction of the field. An element's sites are numbered in the structure's order.", "The listed frequencies are harmonic, at Γ and transverse, with each degenerate set given once. Stability away from Γ wasn't calculated.", "The remaining notes are on the crystal's structure and ground state.", "The gap of an oxide of Zn, Cd, In or tetravalent Sn in r²SCAN is often half the real one."], "structure": {"cell": {"a": 4.32, "c": 8.57}, "sites": [["Mg", "1a", 0, 0, 0], ["Mg", "1b", 0, 0, 0.5], ["Mg", "4i", 0, 0.5, 0.2565], ["Cd", "1c", 0.5, 0.5, 0], ["Zn", "1d", 0.5, 0.5, 0.5], ["O", "2e", 0, 0.5, 0.5], ["O", "2f", 0, 0.5, 0], ["O", "2g", 0, 0, 0.25], ["O", "2h", 0.5, 0.5, 0.2651]], "relaxed_in": "r²SCAN", "starting_structure": "a calculated one from the Materials Project"}, "values": {"static_permittivity": 14.5, "electronic_permittivity": 3.51, "ionic_permittivity": 11.0, "refractive_index": 1.87, "principal_refractive_indices": [1.868, 1.875, 1.875], "birefringence": 0.008, "reflectance_below_the_gap": 0.092, "electronic_polarisability_Å3_per_formula_unit": 17.4, "static_permittivity_tensor": [[15.3, 0, 0], [0, 15.3, 0], [0, 0, 12.9]], "electronic_permittivity_tensor": [[3.52, 0, 0], [0, 3.52, 0], [0, 0, 3.49]], "born_charges_e": [{"site": "Mg1", "mean": 2.03, "tensor": [[2.07, 0, 0], [0, 2.07, 0], [0, 0, 1.96]]}, {"site": "Mg2", "mean": 2.04, "tensor": [[2.05, 0, 0], [0, 2.05, 0], [0, 0, 2.03]]}, {"site": "Mg3", "mean": 2.04, "tensor": [[2.06, 0, 0], [0, 2.0, 0], [0, 0, 2.05]]}, {"site": "Cd", "mean": 2.25, "tensor": [[2.27, 0, 0], [0, 2.27, 0], [0, 0, 2.22]]}, {"site": "Zn", "mean": 2.32}, {"site": "O1", "mean": -2.15, "tensor": [[-2.49, 0, 0], [0, -1.97, 0], [0, 0, -1.99]]}, {"site": "O2", "mean": -2.11, "tensor": [[-2.42, 0, 0], [0, -1.98, 0], [0, 0, -1.94]]}, {"site": "O3", "mean": -2.0}, {"site": "O4", "mean": -2.13, "tensor": [[-1.97, 0, 0], [0, -1.97, 0], [0, 0, -2.45]]}], "infrared_active_frequencies_cm-1": [117, 156, 164, 229, 262, 271, 283, 304, 330, 345, 350, 357, 374, 403, 447, 488, 532, 565, 614], "permittivity_that_each_adds": [0.0, 0.36, 1.25, 0.08, 0.0, 0.67, 0.24, 5.8, 0.24, 1.59, 0.13, 0.0, 0.24, 0.0, 0.0, 0.01, 0.21, 0.0, 0.17], "other_optical_frequencies_cm-1": [200, 266, 293, 302, 317, 330, 334, 442, 454, 458, 629], "highest_polar_longitudinal_frequency_cm-1": 686}, "ground_state": {"method": "r²SCAN", "program": "dft", "energy_above_hull_meV_per_atom": 79, "magnetic_order": "none"}, "notes_on_the_results": {"notes": ["Of the 11.0 that the ions add to the mean permittivity, 5.80 comes from the vibration at 304 cm⁻¹ (kinetic energy 51% O and 49% Mg), 1.59 from that at 345 cm⁻¹ (58% Mg and 41% O) and 1.25 from that at 164 cm⁻¹ (49% Zn, 20% Mg, 20% O and 11% Cd). The lowest vibration that adds 0.1 or more is at 156 cm⁻¹ (56% Cd, 22% Mg and 21% O), and adds 0.36. The polar vibrations' mean frequency, weighted by what each adds and taken over inverse squares, is 264 cm⁻¹.", "The lowest optical vibration's kinetic energy is 51% Cd and 31% Zn, and the highest one's 80% O and 20% Mg.", "The structure's symmetry forbids piezoelectricity."]}, "run_times": {"this_property": ["r²SCAN DFPT Γ-point phonons, permittivity and Born charges with their ground state (16 atoms, 64 k-points, further k-points of its own for the field's response): 37 s on 16 vCPUs (AMD EPYC)."]}}